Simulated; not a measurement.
{"title": "A matched pair for the selective deposition of HfO₂: Hf(OtBu)₄, with EtOH as the inhibitor, on Cu(111) and on Si₃N₄", "precursor": "Hf(OtBu)₄ [tetrakis(tert-butoxo)hafnium]", "inhibitor": "EtOH [ethanol]", "co-reactant": "H₂O [water]", "series": ["Selective deposition: Hf(OtBu)₄ [tetrakis(tert-butoxo)hafnium], after each inhibitor, on two surfaces. The first is bare Cu(111), and the second is amorphous Si₃N₄ with 4.3 NH₂ and 4.3 NH per nm²"], "method": "Plane-wave PAW DFT, on periodic slabs. Learned potentials quenched any glass and proposed the poses and paths, and r²SCAN+rVV10 refined the lowest, so it gives the structures, bond lengths and charges. The other functionals' energies are single points on those structures, with hybrids only where the slab has a gap. A lower pose or path may exist, and only a few sorts of first reaction were searched. On a layer those were up to three sorts at what is left of the surface, and one attack on the inhibitor.", "known_errors": "Such calculations failed our test of whether they predict a measured selectivity. A kinetic rule, which we fixed beforehand, turned their energies into a call of growth on one surface, on the other, or with no selectivity. It was right for 22 of 50 published cases (44%), where always saying “no selectivity” is right for 25. Of the 25 selective cases it got 6 and had 3 backwards, and it called 9 of the other 25 selective. Where all the functionals agreed it was right for 19 of 38. On 24 further cases it got 11, as does that same guess. This tests the slabs, the energies and that rule together, and says nothing of any one energy's accuracy. The simpler comparisons of rates that are given here weren't tested themselves, and neither they nor the methods' agreement should be read as a forecast of whether or where a film grows. Each surface is one small, ideal patch, which is taken to stay as it is. A rate is that of the most reactive site that was found, however scarce, so a face with few such sites can seem as reactive as one with many. Steps, grain boundaries, dirt, later reactions, the precursor's decomposition in the gas and the growth of nuclei are left out, so a ratio of first steps' rates isn't a film's selectivity. This method's transition states missed our check against measurements: r²SCAN+rVV10 put 18 of 19, mostly of small molecules on silicon and metals, lower against the gas than experiments do, and was off by 0.38 eV on average (76% of their mean size, or 3.7 decades in a rate at 250 °C), and rev-vdW-DF2 by 0.30 eV (59%). A second check judged r²SCAN+rVV10's mean errors by pass marks that we fixed beforehand. Its measurements are mostly of small molecules, and its desorptions mostly of weakly bound ones, near 200 K. The 55 free-energy barriers to desorption from metals were 22% off, mostly too high, which passes, but is no better than guessing one value for all (rev-vdW-DF2 was 30% off, mostly too low, and misses). Without Au and Ag r²SCAN+rVV10's error is 32%, which would miss. The 31 on bare oxides and graphite were 18% off, which passes (rev-vdW-DF2 was 29% off, and misses). The 20 prefactors of desorption were 1.5 decades off, mostly too high, which only just passes, but is no better than guessing one value for all. The 16 free-energy barriers to a first reaction on metals were 26% off, mostly too low, which misses (rev-vdW-DF2 was 26% off, mostly too low, and misses). The 14 free-energy barriers to a layer's decomposition on metals were 51% off, mostly too high, which misses, and is no better than guessing one value for all (rev-vdW-DF2 was 50% off, and misses). The worst was four times too high, in a perfect layer that left its fragments no free site, and 3 more layers gave no value. The 10 chances that a precursor reacts at a collision were 4.2 decades off, too high in 8, which misses, and is no better than guessing one value for all (rev-vdW-DF2 was 4.0 decades off, too high in 8, and misses). About half of those references are our estimates from the dose that saturates a face, whereas the calculation is for its best site. The 12 chances that H₂ or CH₄ reacts at a collision with a metal were 1.6 decades off, too high in 12, which passes (rev-vdW-DF2 was 1.0 decades off, too high in 10, and passes). The 43 full layers' densities were 27% off, which misses. On metals the outcome was right for 42 of 43 molecules that react on heating, and 18 of 27 that leave whole, which misses. Another 5 of its slowest cases hadn't ended. No rate was checked for a precursor of Mo, Ru or Hf, on a native oxide, or for any precursor on a layer. The Si₃N₄ slab isn't in its lowest form. The values here count from the slab as it was prepared, unless they say otherwise.", "definitions": "Energies are electronic ones, in eV, with no zero-point term. A binding energy, a top and a reaction energy count from the surface and the molecule apart, and are negative where they lie lower. A reaction's top is its highest saddle, or what stands in for one, and its products may lie higher still. Its barrier is that top above the whole molecule's bound state, as it's given. No barrier was searched between that state and the gas or a path's start, so the desorption barrier is taken as the binding's size. A reaction's values are those of the site where its path was followed, and its product may lie lower at another. A table of the fastest reaction's rates takes each method's own fastest at each temperature. But on a layer each reaction's way in from the gas was followed too, and gives the top where it's the harder step. A layer's loss counts from the intact layer, with any co-reactant apart. It's that of one of the better-held molecules, so a weaker one may go sooner, and the last ones later. A method that has no value for it is given r²SCAN+rVV10's in the fates. Those and the uptakes are a freshly dosed layer's, before any co-reactant. A star marks what is bound to the surface, and ·H a molecule or ligand that has taken up a hydrogen.", "rates": {"about": "Rates are by transition-state theory, from each named method's energies on r²SCAN+rVV10's structures, with a value for each temperature. The spread is the range of the methods' logarithms. rev-vdW-DF2 and optB88-vdW are close kin, so their agreement shows little. Gases are ideal, with their translation, rigid rotation, symmetry number and spin. Calculated vibrations are r²SCAN+rVV10's harmonic ones, of the whole molecule and of the surface's light atoms that it engages. A small imaginary one counts as real, and any under 50 cm⁻¹ is raised to that. Estimated vibrations come from a rule of ours, which turns a gas's rigid motions into soft vibrations and is fitted to calculated ones, so their prefactors are only typical ones. On 919 calculated states, most of them outside that fit, it misses the free energy's thermal part by 12% on average (about 13-fold in a rate at 280 °C), and by far more with bulky ligands, so it's shifted to match a like calculated state where there is one. For a bulky precursor that is bonded or reacting on an insulator's layer, that shift instead comes from fits of ours to how tightly its structure is held, made on about 4,000 calculated states. With each face left out in turn, they miss those states' thermal part by 5% on average (about threefold in a rate at 250 °C). They're less sure in the most crowded states, and at a top that is no saddle. On a conductor's layer the same fits are used, and are less sure, since they were made on insulators. They're corrected there by half of their mean miss on the clean face, for that precursor or else for others. Every site is taken to cover 0.2 nm², to match the calculated one, to ignore its neighbours and to trap each molecule that strikes it while it's empty. Desorption follows from that by detailed balance. “At once” marks a constant over kT/h, about 10¹³ s⁻¹, where this theory fails and no spread is given. A reaction's rate is how fast an unreacted site is converted for good, if that were its only reaction. A product can fall back until its by-product leaves, or until a further step uses it up, which is assumed to take a second. Only the time that a site spends unreacted is counted, so a rate can exceed that step's. A layer's group that leaves as a molecule counts as lost only once it's in the gas. An H atom that splits off an arriving molecule on a metal is assumed not to return. The rate includes the wait for a molecule, so it can't exceed the collisions, and methods that all reach that limit may still differ on the barrier. Tunnelling, other conformers and a weakly bound molecule's free gliding are left out, so the spread isn't the whole error. These are single steps on an ideal face, and not rates of growth.", "celsius": [150, 250, 350], "pressures_Pa": {"precursor": 10, "inhibitor": 100, "co-reactant": 100}}, "surfaces": {"Cu(111)": {"is": "bare Cu(111)", "work_function_eV": {"r²SCAN+rVV10": 4.94}}, "Si₃N₄": {"is": "amorphous Si₃N₄ with 4.3 NH₂ and 4.3 NH per nm²", "note": "This is one patch of 1.2 nm² of one glass, whose sites differ from each other and from other patches'. Its top has tetrahedra that share an edge, which may be unusually reactive.", "slab's_band_edges_from_the_vacuum_eV": {"r²SCAN+rVV10": {"highest_filled": -4.53, "lowest_empty": -0.76}, "HSE06-D3(BJ)": {"highest_filled": -5.15, "lowest_empty": -0.75}}}}, "precursor_on_the_clean_surfaces": {"Cu(111)": {"cell": "1.48 nm², 108 atoms before the gas, 3×3 k-points and 540 eV", "whole_molecule": {"held_by": "4 bonds between its Hf and the face's Cu and 2 bonds between its O and the face's Cu", "shortest_distances_Å": {"its Hf to the face's Cu": 2.94, "its O to the face's Cu": 2.05}, "its_most_stretched_bond": "Hf–O, by 10%", "bader_charge_of_the_bound_molecule_e": -0.1, "binding_energy_eV": {"r²SCAN+rVV10": -1.62, "rev-vdW-DF2": -0.87, "optB88-vdW": -1.29, "spread": "0.75 eV (46%)"}, "vibrations": "calculated", "desorption": {"log10_prefactor_per_second_at_250_C": 22.0, "log10_rate_constant_per_second": {"r²SCAN+rVV10": [2.8, 6.5, 8.9], "rev-vdW-DF2": [11.7, "at once", "at once"], "optB88-vdW": [6.7, 9.7, 11.6], "spread": [8.9, null, null]}}}, "fastest_reaction_by_r²SCAN+rVV10_at_250_C": {"equation": "Hf(OtBu)₄ → Hf(OtBu)₃* + OtBu*", "doubts": ["Some of these results are doubtful; see the notes after them."], "sort": "scission of its Hf–OtBu bond", "lengths_at_its_top_Å": {"Hf–O, parting": 3.09}, "bader_charge_of_the_gas's_atoms_at_its_end_e": -0.12, "reaction_energy_eV": {"r²SCAN+rVV10": -1.97, "rev-vdW-DF2": -1.26, "optB88-vdW": -1.66, "spread": "0.71 eV (36%)"}, "vibrations": "calculated", "log10_prefactor_per_second_at_250_C": 13.8, "notes_on_the_results": {"doubts": ["By r²SCAN+rVV10 at 250 °C its product mostly falls back, so its rate rests on the assumed further step, and would be higher if that is quicker, as when its parts move apart on the metal or one of them desorbs.", "On its path the molecule comes near its periodic image, so the values include that contact.", "Its reaction energy is that of a lower form of the product, to which no way was calculated."]}}, "other_reactions": [{"equation": "Hf(OtBu)₄ → C₁₆H₃₅HfO₄* + H*, by C–H scission", "doubts": ["Some of these results are doubtful; see the notes after them."], "r²SCAN+rVV10": {"reaction_energy_eV": -1.03}, "notes_on_the_results": {"doubts": ["Its reaction energy is that of a lower form of the product, to which no way was calculated."]}}]}, "Si₃N₄": {"cell": "2.33 nm², 210 atoms before the gas, 1×1 k-points and 540 eV", "whole_molecule": {"held_by": "2 bonds between its Hf and the face's N and 1 hydrogen bond between its O and the face's H", "shortest_distances_Å": {"its Hf to the face's N": 2.39, "its O to the face's H": 1.94}, "its_most_stretched_bond": "Hf–O, by 8%", "bader_charge_of_the_bound_molecule_e": -0.11, "binding_energy_eV": {"r²SCAN+rVV10": -1.5, "rev-vdW-DF2": -1.13, "optB88-vdW": -1.64, "HSE06-D3(BJ)": -1.54, "ωB97M-V": -1.7, "spread": "0.57 eV (38%)"}, "vibrations": "calculated", "desorption": {"log10_prefactor_per_second_at_250_C": 24.1, "log10_rate_constant_per_second": {"r²SCAN+rVV10": [7.4, 10.6, 12.7], "rev-vdW-DF2": [11.8, "at once", "at once"], "optB88-vdW": [5.6, 9.2, 11.6], "HSE06-D3(BJ)": [6.9, 10.2, 12.4], "ωB97M-V": [5.0, 8.6, 11.1], "spread": [6.8, null, null]}}}, "fastest_reaction_by_r²SCAN+rVV10_at_250_C": {"equation": "N–H* + Hf(OtBu)₄ → N–Hf(OtBu)₃* + tBuOH", "sort": "exchange of its OtBu with the face's N–H", "lengths_at_its_top_Å": {"N–H, parting": 1.28, "H–O, forming": 1.25, "Hf–N, forming": 2.27}, "reaction_energy_with_the_by_product_in_the_gas_eV": {"r²SCAN+rVV10": -0.61, "rev-vdW-DF2": -0.39, "optB88-vdW": -0.69, "HSE06-D3(BJ)": -0.77, "ωB97M-V": -0.72, "spread": "0.38 eV (62%)"}, "desorption_barrier_of_the_by_product_eV": {"r²SCAN+rVV10": 0.7, "rev-vdW-DF2": 0.57, "optB88-vdW": 0.77, "HSE06-D3(BJ)": 0.62, "ωB97M-V": 0.8, "spread": "0.23 eV (33%)"}, "vibrations": "calculated", "log10_prefactor_per_second_at_250_C": 13.2}}}, "inhibitor_on_the_clean_surfaces": {"Cu(111)": {"cell": "0.88 nm², 64 atoms before the gas, 4×4 k-points and 540 eV", "whole_molecule": {"held_by": "1 bond between its O and the face's Cu", "shortest_distances_Å": {"its O to the face's Cu": 2.19}, "bader_charge_of_the_bound_molecule_e": 0.0, "binding_energy_eV": {"r²SCAN+rVV10": -0.65, "rev-vdW-DF2": -0.46, "optB88-vdW": -0.53, "spread": "0.19 eV (29%)"}, "vibrations": "calculated", "desorption": {"log10_prefactor_per_second_at_250_C": 15.9, "log10_rate_constant_per_second": {"r²SCAN+rVV10": [9.3, 10.6, 11.4], "rev-vdW-DF2": [11.5, 12.3, 12.9], "optB88-vdW": [10.6, 11.7, 12.3], "spread": [2.2, 1.7, 1.5]}}}, "fastest_reaction_by_r²SCAN+rVV10_at_250_C": {"equation": "EtOH → OEt* + H*, by O–H scission", "doubts": ["Some of these results are doubtful; see the notes after them."], "sort": "scission of its O–H bond", "lengths_at_its_top_Å": {"O–H, parting": 1.39}, "bader_charge_of_the_gas's_atoms_at_its_end_e": -0.89, "vibrations": "calculated", "log10_prefactor_per_second_at_250_C": 12.9, "notes_on_the_results": {"doubts": ["By r²SCAN+rVV10 at 250 °C its H could return within a second, so its rate holds only if that H is carried off.", "Its reaction energy is that of a lower form of the product, to which no way was calculated."]}}, "other_reactions": [{"equation": "EtOH → C₂H₅O* + H*, by C–H scission", "doubts": ["Some of these results are doubtful; see the notes after them."], "notes_on_the_results": {"doubts": ["Its reaction energy is that of a lower form of the product, to which no way was calculated."]}}]}, "Si₃N₄": {"cell": "1.16 nm², 105 atoms before the gas, 1×1 k-points and 540 eV", "whole_molecule": {"held_by": "1 hydrogen bond between its H and the face's N and 2 hydrogen bonds between its O and the face's H", "shortest_distances_Å": {"its H to the face's N": 1.91, "its O to the face's H": 2.01}, "bader_charge_of_the_bound_molecule_e": -0.04, "binding_energy_eV": {"r²SCAN+rVV10": -0.88, "rev-vdW-DF2": -0.81, "optB88-vdW": -0.9, "HSE06-D3(BJ)": -0.88, "ωB97M-V": -0.84, "spread": "0.09 eV (10%)"}, "vibrations": "calculated", "desorption": {"log10_prefactor_per_second_at_250_C": 16.6, "log10_rate_constant_per_second": {"r²SCAN+rVV10": [7.3, 9.1, 10.3], "rev-vdW-DF2": [8.1, 9.7, 10.8], "optB88-vdW": [7.1, 8.9, 10.1], "HSE06-D3(BJ)": [7.4, 9.1, 10.3], "ωB97M-V": [7.8, 9.5, 10.6], "spread": [1.0, 0.8, 0.7]}}}, "fastest_reaction_by_r²SCAN+rVV10_at_250_C": {"equation": "EtOH → OEt* + H*, by O–H scission, opening one of the face's Si–N bonds", "doubts": ["Some of these results are doubtful; see the notes after them."], "sort": "scission of its O–H bond", "lengths_at_its_top_Å": {"O–H, parting": 1.87, "N–Si, parting": 1.9, "H–N, forming": 1.02, "O–Si, forming": 2.41}, "bader_charge_of_the_gas's_atoms_at_its_end_e": -0.49, "vibrations": "calculated", "log10_prefactor_per_second_at_250_C": 11.8, "notes_on_the_results": {"doubts": ["Its reaction energy is that of a lower form of the product, to which no way was calculated."]}}, "other_reactions": [{"equation": "NH₂* + EtOH → OEt* + NH₃", "r²SCAN+rVV10": {"reaction_energy_with_the_by_product_in_the_gas_eV": -0.73}}]}}, "inhibitor_layers": {"Cu(111)": {"form": "a layer of C₂H₅O from EtOH, held by O–Cu bonds (EtOH → C₂H₅O* + ½ H₂)", "molecules_in_the_cell": 7, "molecules_per_nm2": 4.7, "height_Å": 4.3, "bonds_to_the_face": {"O–Cu": {"for_each_molecule": 3.0, "mean_Å": 2.03}}, "share_of_the_face_hidden_from_above": 0.85, "widest_opening_from_above_Å": 1.5, "widest_opening_with_one_missing_Å": 2.9, "energy_of_adding_the_first_eV": {"r²SCAN+rVV10": -0.61, "rev-vdW-DF2": -0.32, "optB88-vdW": -0.41, "spread": "0.29 eV (48%)"}, "loss_by_heat": {"equation": "C₂H₅O* → C₂H₄O + H*", "reaction_energy_with_the_by_product_in_the_gas_eV": {"r²SCAN+rVV10": 1.18, "rev-vdW-DF2": 0.93, "optB88-vdW": 1.08, "spread": "0.25 eV (21%)"}, "vibrations": "calculated", "log10_rate_per_molecule_per_second": {"r²SCAN+rVV10": [2.8, 4.9, 6.3], "rev-vdW-DF2": [3.7, 5.6, 6.9], "optB88-vdW": [3.3, 5.3, 6.6], "spread": [0.9, 0.7, 0.6]}}, "loss_by_H₂O": {"equation": "C₂H₅O* + H₂O → EtOH + OH*", "doubts": ["Some of these results are doubtful; see the notes after them."], "reaction_energy_with_the_by_product_in_the_gas_eV": {"r²SCAN+rVV10": 0.48, "rev-vdW-DF2": 0.4, "optB88-vdW": 0.47, "spread": "0.08 eV (17%)"}, "vibrations": "calculated", "log10_rate_per_molecule_per_second": {"r²SCAN+rVV10": [1.3, 2.4, 2.9], "rev-vdW-DF2": [2.3, 3.0, 3.1], "optB88-vdW": [1.5, 2.5, 3.1], "spread": [1.0, 0.6, 0.2]}, "notes_on_the_results": {"doubts": ["This is of H₂O's binding. The face has rearranged under the bound molecule, in that 2 of its Cu–O bonds parted. The binding includes that, and no barrier to it was searched for."]}}}, "Si₃N₄": {"form": "a layer of C₂H₅O and H from EtOH, held by O–Si bonds, in which each molecule has opened one of the face's own bonds (EtOH → C₂H₅O* + H*)", "doubts": ["Some of these results are doubtful; see the notes after them."], "molecules_in_the_cell": 2, "molecules_per_nm2": 1.7, "height_Å": 3.8, "bonds_to_the_face": {"O–Si": {"for_each_molecule": 1.0, "mean_Å": 1.65}}, "share_of_the_face_hidden_from_above": 0.34, "widest_opening_from_above_Å": 6.7, "widest_opening_with_one_missing_Å": 8.9, "face's_protons_left_in_the_cell": {"N–H": 17}, "energy_of_adding_the_first_eV": {"r²SCAN+rVV10": -1.98, "rev-vdW-DF2": -1.71, "optB88-vdW": -1.88, "HSE06-D3(BJ)": -1.9, "ωB97M-V": -1.98, "spread": "0.27 eV (14%)"}, "notes_on_the_results": {"doubts": ["By r²SCAN+rVV10 this form wouldn't be taken up in 100 s at 100 Pa and then stay for a second, between 100 and 300 °C, so the layer may not form.", "The layer that we call full hides 34% of the face, not counting the face's own groups, and has an opening 6.7 Å wide. One more molecule can be added, and only our criterion on its energy stops the layer there."]}}}, "precursor_on_a_full_layer": {"Cu(111)": {"note": "These take the layer as given, though r²SCAN+rVV10 doesn't show it to stay at 150 or 250 or 350 °C.", "cell": "1.48 nm², with 164 atoms in the slab and its layer, 2×2 k-points and a cutoff of 540 eV", "doubts": ["Some of these results are doubtful; see the notes after them."], "whole_molecule": {"held_by": "no bond or hydrogen bond, going by distances", "shortest_distances_Å": {"its H to an inhibitor's H": 2.18}, "height_of_its_Hf_above_the_undisturbed_layer's_highest_heavy_atom_Å": 3.3, "bader_charge_of_the_bound_molecule_e": -0.01, "binding_energy_eV": {"r²SCAN+rVV10": -0.93, "rev-vdW-DF2": -0.73, "optB88-vdW": -1.24, "spread": "0.51 eV (55%)"}, "vibrations": "estimated", "desorption": {"log10_prefactor_per_second_at_250_C": 20.8, "log10_rate_constant_per_second": {"r²SCAN+rVV10": [11.1, 13.0, "at once"], "rev-vdW-DF2": ["at once", "at once", "at once"], "optB88-vdW": [7.4, 10.0, 11.7]}}}, "other_reactions": [{"equation": "Hf(OtBu)₄ → Hf(OtBu)₃* + OtBu*", "doubts": ["Some of these results are doubtful; see the notes after them."], "r²SCAN+rVV10": {"reaction_energy_eV": 1.97}, "notes_on_the_results": {"doubts": ["At 250 °C its product mostly falls back.", "The search moved inhibitors by up to 2.7 Å across the face, and the energies include that. No barrier to those moves was calculated, so the layer may block more than this shows."]}}, {"equation": "Hf(OtBu)₄ → C₁₆H₃₅HfO₄* + H*, by C–H scission", "doubts": ["Some of these results are doubtful; see the notes after them."], "r²SCAN+rVV10": {"reaction_energy_eV": 0.28}, "notes_on_the_results": {"doubts": ["Its saddle wasn't followed down to the reactants and the products.", "The search moved inhibitors by up to 2.4 Å across the face, and the energies include that. No barrier to those moves was calculated, so the layer may block more than this shows."]}}], "notes_on_the_results": {"doubts": ["The search moved inhibitors by up to 2.5 Å across the face, and the energies include that. No barrier to those moves was calculated, so the layer may block more than this shows."]}}, "Si₃N₄": "It wasn't calculated, since this layer isn't shown to stay at any of these temperatures, by any of the methods."}, "precursor_on_a_layer_with_one_molecule_missing": {"Cu(111)": {"note": "These take the layer as given, though r²SCAN+rVV10 doesn't show it to stay at 150 or 250 or 350 °C.", "cell": "1.48 nm², with 156 atoms in the slab and its layer, 2×2 k-points and a cutoff of 540 eV", "whole_molecule": {"held_by": "no bond or hydrogen bond, going by distances", "shortest_distances_Å": {"its Hf to an inhibitor's H": 3.15}, "height_of_its_Hf_above_the_undisturbed_layer's_highest_heavy_atom_Å": 3.3, "bader_charge_of_the_bound_molecule_e": -0.01, "binding_energy_eV": {"r²SCAN+rVV10": -0.97, "rev-vdW-DF2": -0.77, "optB88-vdW": -1.24, "spread": "0.47 eV (48%)"}, "vibrations": "estimated", "desorption": {"log10_prefactor_per_second_at_250_C": 20.8, "log10_rate_constant_per_second": {"r²SCAN+rVV10": [10.6, 12.6, "at once"], "rev-vdW-DF2": ["at once", "at once", "at once"], "optB88-vdW": [7.3, 9.9, 11.7]}}}, "other_reactions": [{"equation": "Hf(OtBu)₄ → Hf(OtBu)₃* + OtBu*", "doubts": ["Some of these results are doubtful; see the notes after them."], "notes_on_the_results": {"doubts": ["Its product is a neutral HfC₁₄H₃₂O₄ with no bond to the face or the layer, which could desorb. That wasn't calculated, so its rate isn't that of anything's staying, and leaves out any escape before that product falls back.", "The search moved inhibitors by up to 4.3 Å across the face, and the energies include that. No barrier to those moves was calculated, so the layer may block more than this shows.", "Other bonds changed too, or an inhibitor was pushed up, and the energies include that."]}}, {"equation": "Hf(OtBu)₄ → C₁₆H₃₅HfO₄* + H*, by C–H scission", "doubts": ["Some of these results are doubtful; see the notes after them."], "notes_on_the_results": {"doubts": ["The search moved inhibitors by up to 2.7 Å across the face, and the energies include that. No barrier to those moves was calculated, so the layer may block more than this shows."]}}]}, "Si₃N₄": "It wasn't calculated, since this layer isn't shown to stay at any of these temperatures, by any of the methods."}, "comparison": {"about": "These are calculated steps on ideal slabs, and no forecast of whether or where a film grows, even where the methods agree. A rule that we built on such steps called 22 of 50 published cases of selective deposition rightly (44%), where always saying “no selectivity” gets 25. What follows comes from the same states as the rates above. The precursor's uptake is how often an empty site gains it for at least a second. Where the bound molecule stays that long, every collision is assumed to count, less any that a calculated saddle before that state turns back. Otherwise it's the collisions times the chance of its likeliest reaction that leaves its central atom there. It has a range where a product can fall back or carry that atom off, or where the whole molecule, if it ignored its neighbours, would fill most sites but leaves within a second, as the further step that uses that state up takes a second or no time. Where r²SCAN+rVV10 has a by-product leave within that second, its calculated exit is the further step, and gives no range. By our own criterion the inhibitor stays where a lone molecule takes the layer's form within 100 s at 100 Pa, and then can't return to the gas within a second. A form that loses an H to a metal, or an acidic one to a bare metallic nitride's N or a metal's adsorbed O (whose hop to the metal is assumed), stays instead unless it's over 0.2 eV uphill in free energy, with that H adsorbed or gone as H₂ at 0.1 Pa, and always where we lack the H's energy. The layer is then taken to be complete, unless heat removes one of its molecules, or takes one over the top of a scission on a metal (other than a β hydrogen's), within a second, which may only thin it, and the precursor then has no rate. Nor has it where a form that wouldn't last crosses such a top, or loses one of two fragments other than H, sooner than it returns to the gas. Otherwise, where no form stays the surface is taken to be clean, though a few molecules may still break there, and where only another form does, whose layer wasn't calculated, the precursor has no rate. A layer is full by our own cut-off on what a further molecule gains, and a missing molecule's site is as it was before the inhibitor came. Further bonds, cross-links and reactions of a molecule's leftover ligands are left out, and only a few sorts of loss were searched. A form that has given off a by-product is assumed not to return, though on a hydroxylated oxide it might, by taking a neighbouring OH's proton.", "the_inhibitor's_fate": {"Cu(111)": {"r²SCAN+rVV10": ["reacts too slowly to stay", "thins or decomposes", "thins or decomposes"], "rev-vdW-DF2": ["reacts too slowly to stay", "doesn't stay", "doesn't stay"], "optB88-vdW": ["reacts too slowly to stay", "reacts too slowly to stay", "doesn't stay"]}, "Si₃N₄": {"r²SCAN+rVV10": ["doesn't stay by the paths that were found", "doesn't stay by the paths that were found", "doesn't stay by the paths that were found"], "rev-vdW-DF2": ["doesn't stay by the paths that were found", "doesn't stay by the paths that were found", "doesn't stay by the paths that were found"], "optB88-vdW": ["doesn't stay by the paths that were found", "doesn't stay by the paths that were found", "doesn't stay by the paths that were found"], "HSE06-D3(BJ)": ["doesn't stay by the paths that were found", "doesn't stay by the paths that were found", "doesn't stay by the paths that were found"], "ωB97M-V": ["doesn't stay by the paths that were found", "doesn't stay by the paths that were found", "doesn't stay by the paths that were found"]}}, "log10_of_the_precursor's_uptake_on_Cu(111)_over_that_on_Si₃N₄": {"without the inhibitor": {"r²SCAN+rVV10": [0.0, 0.4, "-1.1 to 2.6"], "rev-vdW-DF2": [-2.0, "-3.2 to -0.3", "-4.1 to 0.2"], "optB88-vdW": [-0.5, "-3.7 to -0.7", "-4.7 to -0.3"], "spread": [2.0, 4.1, 3.6]}}, "at_250_C": {"the inhibitor": "By r²SCAN+rVV10, on Cu(111) the inhibitor thins or decomposes, and on Si₃N₄ it doesn't stay by the paths that were found. On Cu(111) the layer's form lasts only if the H that it loses is carried off. On Cu(111) heat removes a better-held molecule of the layer in about 10^-5 s (C₂H₅O* → C₂H₄O + H*, +1.2 eV). What that leaves can differ from the calculated gap. On Cu(111) H₂O removes a better-held molecule of the layer in about 10^-2 s (C₂H₅O* + H₂O → EtOH + OH*, +0.5 eV). What that leaves can differ from the calculated gap. On Si₃N₄ the inhibitor would react in about 10^3.8 s, so a longer dose or a slightly lower barrier would leave some of it. By rev-vdW-DF2, on Cu(111) it doesn't stay. By optB88-vdW, on Cu(111) it reacts too slowly to stay.", "without the inhibitor": "By r²SCAN+rVV10, on Cu(111) the precursor is taken up by reacting (Hf(OtBu)₄ → Hf(OtBu)₃* + OtBu*), at about 10^3 s⁻¹. On Si₃N₄ the precursor is taken up by reacting (N–H* + Hf(OtBu)₄ → N–Hf(OtBu)₃* + tBuOH), at about 10^3 s⁻¹. Its calculated uptake is within tenfold on the two by r²SCAN+rVV10, but left undecided between the two by rev-vdW-DF2 and optB88-vdW. It's over 1 s⁻¹ on both by r²SCAN+rVV10 and optB88-vdW."}}, "run_times": {"about": "Measured hours of all the calculations that this pair draws on, most of which other records share. A card is a GPU.", "programs": ["dft", "dft", "PET-MAD-S 1.6.0", "dft-python", "simple-dftd3 1.7"], "r²SCAN+rVV10": {"core_hours": 3622.59}, "rev-vdW-DF2": {"core_hours": 297.88}, "optB88-vdW": {"core_hours": 318.28}, "HSE06-D3(BJ)": {"core_hours": 1.68, "card_hours": 0.1}, "ωB97M-V": {"core_hours": 4.04, "card_hours": 0.22}, "searches, and other runs": {"core_hours": 1117.6, "card_hours": 0.37}}}